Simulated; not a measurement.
{"formula": "CaCrIrO6", "space_group": "P-31c", "property": "refractive index and optical absorption", "method": {"name": "r²SCAN by independent particles, moved to HSE06's gap, without excitons, local fields, phonons or spin–orbit coupling", "program": "dft", "known_error": "We have no test on magnets, and in our tests on 54 other crystals with direct gaps over 1.2 eV, it missed the refractive index measured below the gap by 3% on average."}, "notes": ["Spin–orbit coupling, which is left out, may change the gap and this spectrum.", "The onsets share the error of HSE06's gap. In our tests on 44 magnetic insulators of 3d metals, HSE06 missed the measured gap, mostly an edge of absorption, by 0.7 eV on average, and was usually too wide.", "The remaining notes are on the crystal's structure and ground state.", "The magnetic orders were compared without spin–orbit coupling, which is strong on Ir, and can change which is lowest.", "r²SCAN can choose the wrong magnetic order, or give one to a crystal that really has none."], "caution": "Some of these results are doubtful; see the notes after them.", "structure": {"cell": {"a": 5.068, "c": 9.948}, "sites": [["Ca", "2b", 0, 0, 0], ["Cr", "2c", "1/3", "2/3", 0.25], ["Ir", "2d", "2/3", "1/3", 0.25], ["O", "12i", -0.0054, 0.3683, 0.6457]], "relaxed_in": "r²SCAN", "starting_structure": "a calculated one from the Alexandria database"}, "values": {"refractive_index_at_long_wavelengths": 3.43, "electronic_permittivity": 11.8, "refractive_index_at_589_nm": 2.17, "refractive_index_at_589_nm_by_polarisation": {"across c": 2.19, "along c": 2.66}, "birefringence_at_long_wavelengths": 2.077, "birefringence_at_589_nm": 0.99, "abbe_number": null, "onset_of_direct_absorption_at_1_per_μm_eV": 1.32, "onset_above_band_gap_eV": 0.0, "onset_of_direct_absorption_at_10_per_μm_eV": 1.32, "direct_absorption_at_589_nm_per_μm": 37, "efficiency_of_an_ideal_solar_cell_0.5_μm_thick_by_direct_absorption_percent": 33.4}, "ground_state": {"method": "r²SCAN", "program": "dft", "energy_above_hull_meV_per_atom": 183, "magnetic_order": "antiferromagnetic"}, "notes_on_the_results": {"notes": ["Every transition is moved up by 1.08 eV, which makes the least direct gap 1.32 eV, as in HSE06. That is also its band gap.", "The transition across r²SCAN's least direct gap is weak: its Kane energy 2|p|²/m is 0.13 eV, as a mean over polarisations (0.18 across c and 0.03 along c). No transition at that point up to 3.0 eV higher has a mean Kane energy of 1 eV. But absorption is strong just above that gap, so the transition across the least direct gap doesn't describe the edge.", "Up to 8 eV, the mean ε₂, smoothed by 0.1 eV, has peaks of 25 at 1.4 eV and 4.9 at 4.1 eV.", "Light of 589 nm lies above the direct gap, so the index there is the real part of a complex one, which we haven't tested and which can change fast with the wavelength. The mean index doesn't rise from 656 nm to 486, where it is 2.27 and 1.54, so it has no Abbe number.", "Sunlight (AM1.5G) offers 35.5 mA/cm² above the band gap of 1.32 eV, of which a film 500 nm thick on a mirror, with no reflection at its front, absorbs 35.5. With only the radiative loss of a perfect absorber with that gap, a film's efficiency would be 33.4%. That is as uncertain as the absorption near the edge.", "The shift exceeds the gap that it corrects, so the strength of the absorption near the edge is uncertain. Where that absorption is strong, the index is uncertain too, even at long wavelengths. In a magnet one shift for all transitions is crude, and those within an ion's own shell, which colour many such crystals, are missing. Its magnetic order, with its orbitals, has less symmetry than the given structure, and so adds to any difference between polarisations. Domains, or warmth, would average that part out. If p, d or f levels of Ir form a band edge, spin–orbit coupling mixes them, which can brighten a weak or forbidden transition, though not one that parity forbids.", "The order of its spins splits polarisations that the given structure makes alike, so the spread of the onsets is unsure, and the birefringence may owe something to that order.", "HSE06 can hold up moments and open a false gap in a compound of a 4d or 5d metal that is really a metal, as many ruthenates and molybdates are.", "The remaining notes are on the crystal's structure and ground state.", "In its magnetic order, a distortion strains the crystal by up to 1.1% and shifts atoms by up to 0.04 Å, which is averaged out in the structure that is given.", "The ground state's band edges weren't searched for again with spin–orbit coupling, so its gap with that may be too wide.", "Without a U, the gap in r²SCAN of a compound with moments on an open d shell can be several times too narrow."]}, "run_times": {"this_property": ["HSE06 single point with band energies (36 atoms, 16 k-points, bands at 7 k-points, spin-polarised): 63 s on 16 vCPUs (AMD EPYC).", "r²SCAN single point with independent-particle optics (36 atoms, 90 k-points, 45-point k-mesh for the optics, 313 bands, k·p interpolation between the k-points, spin-polarised): 2.0 min on 16 vCPUs (AMD EPYC).", "r²SCAN single point with independent-particle optics (36 atoms, 90 k-points, 1 k-point for the optics, 101 empty bands, spin-polarised): 68 s on 16 vCPUs (AMD EPYC).", "Together these used 67 vCPU-minutes."]}}